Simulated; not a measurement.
{"formula": "Cu4Ge3SiO12", "space_group": "Pmm2", "property": "infrared spectrum", "method": {"name": "r²SCAN+rVV10, from the harmonic vibrations at Γ and the Born charges, with those charges from Berry phases, and with the electronic permittivity in HSE06", "program": "dft", "known_error": "In our tests of r²SCAN on 200 measured infrared and Raman lines of 41 crystals, half of the frequencies were within 1.6% and nine in ten within 7%, soft ones worst, but no intensity was compared with a measurement; none of those tests was on a magnet."}, "notes": ["By symmetry, the optical modes are 8A2, seen in Raman spectra alone; and 19A1 + 11B1 + 19B2, seen in both Raman and infrared spectra.", "Only a few kinds of bond are examined in naming a mode's motion, so it may also stretch others.", "The lines are at their harmonic, transverse frequencies. Stability away from Γ wasn't calculated. Intensities are areas, averaged over directions and for a mole of the formula as it's written. A relative one has the largest as 100, and is null where symmetry forbids the line. Brackets give the direction of the field that is absorbed. Only the main shares of the kinetic energy are given.", "The remaining notes are on the crystal's structure and ground state.", "Without a U, the gap in r²SCAN+rVV10 of a compound with moments on an open d shell can be several times too narrow.", "r²SCAN+rVV10 can choose the wrong magnetic order, or give one to a crystal that really has none."], "caution": "Some of these results are doubtful; see the notes after them.", "values": {"infrared_active_lines": 49, "strongest_line_cm-1": 766, "its_intensity_km_per_mol": 2031, "total_intensity_km_per_mol": 10752, "highest_polar_longitudinal_frequency_cm-1": 1054, "lines": [{"frequency_cm-1": 37, "symmetry": "B2 (∥ b)", "relative_intensity": 0, "raman_active": true, "kinetic_energy": "Cu 37%, Ge 31%, O 29%"}, {"frequency_cm-1": 41, "symmetry": "A1 (∥ c)", "relative_intensity": 0, "raman_active": true, "kinetic_energy": "Cu 33%, Ge 31%, O 30%"}, {"frequency_cm-1": 55, "symmetry": "B1 (∥ a)", "relative_intensity": 0, "raman_active": true, "kinetic_energy": "Cu 45%, O 29%, Ge 19%"}, {"frequency_cm-1": 56, "symmetry": "B2 (∥ b)", "relative_intensity": 0, "raman_active": true, "kinetic_energy": "Cu 59%, O 30%"}, {"frequency_cm-1": 58, "symmetry": "A2", "relative_intensity": null, "raman_active": true, "kinetic_energy": "Ge 39%, Cu 36%, O 25%"}, {"frequency_cm-1": 66, "symmetry": "A1 (∥ c)", "relative_intensity": 0, "raman_active": true, "kinetic_energy": "Cu 55%, O 30%, Ge 15%"}, {"frequency_cm-1": 66, "symmetry": "B2 (∥ b)", "relative_intensity": 0, "raman_active": true, "kinetic_energy": "Cu 56%, O 31%"}, {"frequency_cm-1": 103, "symmetry": "A2", "relative_intensity": null, "raman_active": true, "kinetic_energy": "Cu 70%, O 27%"}, {"frequency_cm-1": 115, "symmetry": "B2 (∥ b)", "relative_intensity": 0, "raman_active": true, "kinetic_energy": "O 64%, Ge 30%"}, {"frequency_cm-1": 116, "symmetry": "B1 (∥ a)", "relative_intensity": 0, "raman_active": true, "kinetic_energy": "Ge 69%, O 20%"}, {"frequency_cm-1": 132, "symmetry": "A1 (∥ c)", "relative_intensity": 1, "raman_active": true, "kinetic_energy": "Cu 86%"}, {"frequency_cm-1": 146, "symmetry": "A2", "relative_intensity": null, "raman_active": true, "kinetic_energy": "Cu 41%, Ge 41%, O 18%"}, {"frequency_cm-1": 152, "symmetry": "B1 (∥ a)", "relative_intensity": 1, "raman_active": true, "kinetic_energy": "Ge 44%, Cu 37%, O 17%"}, {"frequency_cm-1": 177, "symmetry": "A1 (∥ c)", "relative_intensity": 0, "raman_active": true, "kinetic_energy": "Ge 45%, O 28%, Cu 27%"}, {"frequency_cm-1": 184, "symmetry": "B2 (∥ b)", "relative_intensity": 0, "raman_active": true, "kinetic_energy": "O 37%, Ge 30%, Cu 28%"}, {"frequency_cm-1": 200, "symmetry": "A1 (∥ c)", "relative_intensity": 0, "raman_active": true, "kinetic_energy": "Ge 40%, O 38%"}, {"frequency_cm-1": 206, "symmetry": "B2 (∥ b)", "relative_intensity": 15, "raman_active": true, "kinetic_energy": "O 57%, Cu 38%"}, {"frequency_cm-1": 219, "symmetry": "B1 (∥ a)", "relative_intensity": 0, "raman_active": true, "kinetic_energy": "Si 42%, O 31%, Cu 25%"}, {"frequency_cm-1": 225, "symmetry": "B2 (∥ b)", "relative_intensity": 0, "raman_active": true, "kinetic_energy": "O 67%, Ge 20%"}, {"frequency_cm-1": 232, "symmetry": "A1 (∥ c)", "relative_intensity": 0, "raman_active": true, "kinetic_energy": "O 72%"}, {"frequency_cm-1": 238, "symmetry": "B2 (∥ b)", "relative_intensity": 0, "raman_active": true, "kinetic_energy": "O 77%"}, {"frequency_cm-1": 285, "symmetry": "B2 (∥ b)", "relative_intensity": 13, "raman_active": true, "kinetic_energy": "O 69%, Cu 28%"}, {"frequency_cm-1": 290, "symmetry": "A1 (∥ c)", "relative_intensity": 5, "raman_active": true, "kinetic_energy": "O 56%, Cu 26%, Ge 18%"}, {"frequency_cm-1": 304, "symmetry": "B2 (∥ b)", "relative_intensity": 4, "raman_active": true, "kinetic_energy": "O 74%, Cu 17%"}, {"frequency_cm-1": 316, "symmetry": "A1 (∥ c)", "relative_intensity": 8, "raman_active": true, "kinetic_energy": "O 73%, Cu 21%"}, {"frequency_cm-1": 321, "symmetry": "A1 (∥ c)", "relative_intensity": 14, "raman_active": true, "kinetic_energy": "O 56%, Cu 40%"}, {"frequency_cm-1": 324, "symmetry": "B2 (∥ b)", "relative_intensity": 0, "raman_active": true, "kinetic_energy": "O 53%, Cu 44%"}, {"frequency_cm-1": 324, "symmetry": "A1 (∥ c)", "relative_intensity": 4, "raman_active": true, "kinetic_energy": "O 53%, Cu 42%"}, {"frequency_cm-1": 370, "symmetry": "A1 (∥ c)", "relative_intensity": 3, "raman_active": true, "kinetic_energy": "O 91%"}, {"frequency_cm-1": 376, "symmetry": "B2 (∥ b)", "relative_intensity": 15, "raman_active": true, "kinetic_energy": "O 37%, Ge 31%, Cu 29%"}, {"frequency_cm-1": 395, "symmetry": "A2", "relative_intensity": null, "raman_active": true, "kinetic_energy": "O 100%"}, {"frequency_cm-1": 407, "symmetry": "B1 (∥ a)", "relative_intensity": 0, "raman_active": true, "kinetic_energy": "O 97%"}, {"frequency_cm-1": 410, "symmetry": "A1 (∥ c)", "relative_intensity": 0, "raman_active": true, "kinetic_energy": "O 69%, Ge 25%"}, {"frequency_cm-1": 413, "symmetry": "A2", "relative_intensity": null, "raman_active": true, "kinetic_energy": "O 98%"}, {"frequency_cm-1": 415, "symmetry": "B2 (∥ b)", "relative_intensity": 0, "raman_active": true, "kinetic_energy": "O 72%, Ge 26%"}, {"frequency_cm-1": 436, "symmetry": "B1 (∥ a)", "relative_intensity": 2, "raman_active": true, "kinetic_energy": "O 90%"}, {"frequency_cm-1": 533, "symmetry": "A2", "relative_intensity": null, "raman_active": true, "kinetic_energy": "O 73%, Cu 27%"}, {"frequency_cm-1": 537, "symmetry": "B1 (∥ a)", "relative_intensity": 51, "raman_active": true, "kinetic_energy": "O 73%, Cu 26%"}, {"frequency_cm-1": 540, "symmetry": "A2", "relative_intensity": null, "raman_active": true, "kinetic_energy": "O 75%, Cu 25%"}, {"frequency_cm-1": 550, "symmetry": "B2 (∥ b)", "relative_intensity": 5, "raman_active": true, "kinetic_energy": "O 69%, Si 27%"}, {"frequency_cm-1": 556, "symmetry": "B1 (∥ a)", "relative_intensity": 63, "raman_active": true, "kinetic_energy": "O 75%, Cu 20%"}, {"frequency_cm-1": 600, "symmetry": "A1 (∥ c)", "relative_intensity": 0, "raman_active": true, "kinetic_energy": "O 80%, Ge 19%"}, {"frequency_cm-1": 603, "symmetry": "B2 (∥ b)", "relative_intensity": 0, "raman_active": true, "kinetic_energy": "O 80%, Ge 19%"}, {"frequency_cm-1": 606, "symmetry": "A1 (∥ c)", "relative_intensity": 24, "raman_active": true, "kinetic_energy": "O 80%, Ge 19%"}, {"frequency_cm-1": 678, "symmetry": "A1 (∥ c)", "relative_intensity": 9, "raman_active": true, "kinetic_energy": "O 65%, Si 33%"}, {"frequency_cm-1": 717, "symmetry": "B1 (∥ a)", "relative_intensity": 26, "raman_active": true, "kinetic_energy": "O 85%"}, {"frequency_cm-1": 717, "symmetry": "A2", "relative_intensity": null, "raman_active": true, "kinetic_energy": "O 85%"}, {"frequency_cm-1": 720, "symmetry": "B1 (∥ a)", "relative_intensity": 33, "raman_active": true, "kinetic_energy": "O 85%"}, {"frequency_cm-1": 766, "symmetry": "B2 (∥ b)", "relative_intensity": 100, "raman_active": true, "kinetic_energy": "O 85%"}, {"frequency_cm-1": 814, "symmetry": "A1 (∥ c)", "relative_intensity": 38, "raman_active": true, "kinetic_energy": "O 90%"}, {"frequency_cm-1": 824, "symmetry": "B2 (∥ b)", "relative_intensity": 1, "raman_active": true, "kinetic_energy": "O 92%"}, {"frequency_cm-1": 832, "symmetry": "A1 (∥ c)", "relative_intensity": 4, "raman_active": true, "kinetic_energy": "O 93%"}, {"frequency_cm-1": 836, "symmetry": "B1 (∥ a)", "relative_intensity": 35, "raman_active": true, "kinetic_energy": "O 69%, Si 31%", "motion": "stretches Si–O"}, {"frequency_cm-1": 852, "symmetry": "A1 (∥ c)", "relative_intensity": 1, "raman_active": true, "kinetic_energy": "O 85%"}, {"frequency_cm-1": 856, "symmetry": "B2 (∥ b)", "relative_intensity": 0, "raman_active": true, "kinetic_energy": "O 86%"}, {"frequency_cm-1": 954, "symmetry": "A1 (∥ c)", "relative_intensity": 20, "raman_active": true, "kinetic_energy": "O 78%, Si 22%", "motion": "stretches Si–O"}, {"frequency_cm-1": 1023, "symmetry": "B2 (∥ b)", "relative_intensity": 30, "raman_active": true, "kinetic_energy": "O 62%, Si 37%", "motion": "stretches Si–O"}]}, "structure": {"cell": {"a": 2.917, "b": 16.569, "c": 4.795}, "sites": [["Cu", "2g", 0, 0.1254, 0], ["Cu", "2g", 0, 0.3768, 0.0041], ["Ge", "1c", 0.5, 0, 0.4341], ["Ge", "2h", 0.5, 0.2514, 0.5687], ["Si", "1d", 0.5, 0.5, 0.4133], ["O", "1a", 0, 0, 0.6448], ["O", "1b", 0, 0.5, 0.5857], ["O", "2g", 0, 0.252, 0.3577], ["O", "2h", 0.5, 0.0858, 0.2228], ["O", "2h", 0.5, 0.165, 0.777], ["O", "2h", 0.5, 0.3365, 0.7823], ["O", "2h", 0.5, 0.4193, 0.2214]], "relaxed_in": "r²SCAN+rVV10", "starting_structure": "a calculated one from the Materials Project"}, "ground_state": {"method": "r²SCAN+rVV10", "program": "dft", "energy_above_hull_meV_per_atom": 64, "magnetic_order": "antiferromagnetic"}, "notes_on_the_results": {"notes": ["Those differ slightly, which adds to the error of any difference between the runs, and can by itself fail a check.", "The field's k-mesh was a little too coarse. So HSE06's response is corrected by half of the change that PBEsol+U shows from that mesh to a converged one, since HSE06's electronic permittivity changed by about that share in our tests. Uncorrected, the mean electronic permittivity is 3.37. In our tests HSE06's electronic permittivity was 5% below the measured one in MnO, and 7 to 25% below PBEsol+U's in four oxides.", "The Born charges, as means over directions and each element's atoms, are 1.86 for Cu, 3.35 for Ge, 3.56 for Si and −1.75 for O. A line's dipole needn't follow from the mean Born charges, since their principal values run from 1.24 to 2.38 for Cu, from 2.89 to 4.24 for Si and from −2.62 to −1.06 for O."]}, "run_times": {"this_property": ["r²SCAN+rVV10 finite-difference Γ-point phonons with their ground state (40 atoms, 40 k-points, spin-polarised): 30 min on 16 vCPUs (Intel Xeon).", "r²SCAN+rVV10 single point with Berry-phase polarisation, 45 runs (40 atoms, 60 k-points, spin-polarised): 31 s to 2.6 min each on 16 vCPUs (Intel Xeon), summing to 61 min.", "HSE06 single point (40 atoms, 12 k-points, spin-polarised): 92 s on 16 vCPUs (Intel Xeon).", "HSE06 DFPT permittivity and Born charges with their ground state (40 atoms, 12 k-points, spin-polarised): 54 min on 32 vCPUs (Intel Xeon).", "PBEsol+U single point, 2 runs (40 atoms, 24 k-points, spin-polarised): 57 to 63 s each on 4 vCPUs (Intel Xeon).", "PBEsol+U single point (40 atoms, 100 k-points, spin-polarised): 47 s on 16 vCPUs (Intel Xeon).", "PBEsol+U search for the lowest filling of the orbitals (40 atoms, 9 k-points, spin-polarised, light settings): 1.9 min on 4 vCPUs (Intel Xeon).", "PBEsol+U single point with band energies, 4 runs (40 atoms, 100 k-points, spin-polarised): from 35 s (bands at 10 k-points) to 2.1 min (bands at 43 k-points) on 16 vCPUs (Intel Xeon), summing to 5.7 min.", "PBEsol+U DFPT permittivity and Born charges with their ground state (40 atoms, 12 k-points, spin-polarised): 7.0 min on 16 vCPUs (Intel Xeon).", "PBEsol+U DFPT permittivity and Born charges with their ground state (40 atoms, 40 k-points, further k-points of its own for the field's response, spin-polarised): 2.6 min on 16 vCPUs (Intel Xeon).", "Together these used 58 vCPU-hours."]}}